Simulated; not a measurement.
{"formula": "RbHPO3F", "space_group": "P2_1/c", "property": "effective masses", "method": {"name": "r²SCAN without spin–orbit coupling or phonons, as the bare bands' conductivity masses, averaged over each edge's carriers at 300 K", "program": "The DFT code and BoltzTraP2 26.3.1", "known_error": "We have no test on bands as narrow as its holes', whose masses depend strongly on the functional, and whose real carriers often hop as small polarons, while in our tests the electrons' masses of 12 semiconductors were 8% off HSE06's."}, "notes": ["A carrier's mass is the harmonic mean over directions.", "The distance to the next band is the least at one k-point, among the states within 0.1 eV of the edge.", "A density-of-states mass gives the effective density of states at 300 K, and can lie under the conductivity mass where a band isn't parabolic.", "The remaining notes are on the crystal's structure and ground state.", "The gap in r²SCAN is typically 20 to 30% too narrow, by our tests."], "caution": "The crystal's structure or ground state is in some doubt; see the notes after the results.", "structure": {"cell": {"a": 7.426, "b": 15.616, "c": 9.082, "beta": 126.22}, "sites": [["Rb", "4e", 0.0197, 0.0494, 0.2752], ["Rb", "4e", 0.316, 0.2038, 0.7534], ["H", "4e", 0.2111, 0.5947, 0.6072], ["H", "4e", 0.3464, 0.6191, 0.028], ["P", "4e", 0.1346, 0.7008, 0.7211], ["P", "4e", 0.4937, 0.0339, 0.2324], ["O", "4e", 0.0397, 0.2317, 0.3672], ["O", "4e", 0.1274, 0.6358, 0.8395], ["O", "4e", 0.1653, 0.6581, 0.5809], ["O", "4e", 0.2622, 0.5023, 0.6208], ["O", "4e", 0.3098, 0.0238, 0.6639], ["O", "4e", 0.5016, 0.1094, 0.3505], ["F", "4e", 0.3702, 0.7527, 0.3531], ["F", "4e", 0.4867, 0.5837, 0.4105]], "relaxed_in": "r²SCAN", "starting_structure": "a measured one from the Crystallography Open Database"}, "values": {"electron_mass_mₑ": 0.53, "electron_masses_by_direction_mₑ": {"at 3° from c": 0.52, "at 3° from the normal to the bc plane": 0.53, "along b": 0.54}, "electron_density_of_states_mass_mₑ": 0.53, "effective_density_of_conduction_states_at_300_K_per_cm3": 9.7e+18, "conduction_bottom_at": "Γ", "distance_to_the_next_conduction_band_eV": 0.49, "hole_mass_mₑ": 21, "hole_masses_by_direction_mₑ": {"along b": 14, "at 18° from c": 20, "at 18° from the normal to the bc plane": 38}, "hole_density_of_states_mass_mₑ": 14, "effective_density_of_valence_states_at_300_K_per_cm3": 1.4e+21, "valence_top_at": "Γ", "distance_to_the_next_valence_band_eV": 0.0}, "ground_state": {"method": "r²SCAN", "program": "dft", "energy_above_hull_meV_per_atom": 0, "magnetic_order": "none"}, "notes_on_the_results": {"notes": ["The remaining notes are on the crystal's structure and ground state.", "Learned potentials relaxed some other structures of this formula and put them higher, and DFT didn't calculate them, so one may still be lower."]}, "run_times": {"this_property": ["r²SCAN single point with band energies, 7 runs (56 atoms, 12 k-points): from 10 s (bands at 1 k-point) to 2.1 min (bands at 320 k-points) on 16 vCPUs (AMD EPYC), summing to 8.0 min.", "BoltzTraP2, band interpolation and Boltzmann transport (56 atoms, 14 bands, 433 irreducible k-points): 11 s on 4 vCPUs (AMD EPYC).", "Together these used 2.2 vCPU-hours."]}}